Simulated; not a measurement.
{"formula": "La2Al2Ge3", "space_group": "C2/m", "property": "plasma frequency and Fermi velocity", "method": {"name": "r²SCAN", "program": "The DFT code and BoltzTraP2 26.3.1", "known_error": "In our tests on 28 metals, its plasma frequencies missed the measured ones by 13% in the median and were mostly too high, most of all in the magnets Fe and FeSn, at 1.7 and 2.6 times the measured."}, "notes": ["BoltzTraP2 interpolated the bands from 457 irreducible k-points. The sums over the Fermi surface are at 300 K, without spin–orbit coupling. The plasma frequency is Drude's, unscreened. All electrons are taken to have one mean free path λ, which isn't calculated. Correlations that make electrons heavier are left out."], "structure": {"cell": {"a": 16.098, "b": 4.298, "c": 12.003, "beta": 126.36}, "sites": [["La", "4i", 0.1023, 0, 0.447], ["La", "4i", 0.2324, 0, 0.8387], ["Al", "4i", 0.0887, 0, 0.1522], ["Al", "4i", 0.4536, 0, 0.1863], ["Ge", "4i", 0.1076, 0, 0.9564], ["Ge", "4i", 0.3459, 0, 0.7001], ["Ge", "4i", 0.4215, 0, 0.3738]], "relaxed_in": "r²SCAN", "starting_structure": "a calculated one from the Alexandria database"}, "values": {"plasma_frequency_eV": 2.38, "rms_fermi_velocity_1e5_m_per_s": 3.17, "resistivity_times_mean_free_path_1e-16_ohm_m2": 30.1, "lowest_plasma_frequency_eV": 1.99, "highest_plasma_frequency_eV": 2.76, "resistivity_times_mean_free_path_along_best_axis_1e-16_ohm_m2": 23.3, "resistivity_times_mean_free_path_along_worst_axis_1e-16_ohm_m2": 40.7}, "ground_state": {"method": "r²SCAN", "program": "dft", "energy_above_hull_meV_per_atom": 17, "magnetic_order": "none"}, "notes_on_the_results": {"notes": ["The plasma frequency is 2.76 eV along b, 2.33 at 20° from [101] and 1.99 along [10−1], with a root mean square of 2.38. On their own k-mesh, these sums have 0.52 states per eV and atom at the Fermi level.", "The resistivity times λ is 23.3 × 10⁻¹⁶ Ω m² along b, 31.0 at 19° from [101] and 40.7 along [10−1], with a harmonic mean of 30.1."]}, "run_times": {"this_property": ["r²SCAN single point with band energies, 5 runs (14 atoms, 135 k-points): from 15 s (bands at 69 k-points) to 45 s (bands at 320 k-points) on 16 vCPUs (AMD EPYC), summing to 2.7 min.", "BoltzTraP2, band interpolation and Boltzmann transport, 3 runs (14 atoms, 5 bands): from 2 s (69 irreducible k-points) to 4 s (457 irreducible k-points) on 4 vCPUs (AMD EPYC), summing to 9 s.", "Together these used 43 vCPU-minutes."]}}